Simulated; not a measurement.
{"formula": "BiHfSe", "space_group": "P3m1", "property": "electric field gradients and quadrupole couplings", "method": {"name": "r²SCAN+rVV10", "program": "dft", "known_error": "In our tests on 74 crystals, 83 quadrupole couplings of various elements lay typically 10% from the measured ones, and within 25% four times in five, though small ones can be far off."}, "notes": ["The gradients are for atoms at rest. Vzz is the tensor's principal value of largest size. A coupling is the size of eQVzz/h, for the isotope's tabulated quadrupole moment Q (Stone, IAEA, INDC(NDS)-0833, 2021, and for Bi arXiv:2503.19488). The gradients are calculated with harder PAW data than usual, which can change the gradients at elements other than Bi by about a tenth.", "Spin–orbit coupling is left out, which can move the gradients at and beside Bi and Hf. In our tests it moved some heavy elements' by next to nothing, and Bi's in Bi₂Se₃ by over half."], "caution": "Some of these results are doubtful; see the notes after them.", "structure": {"cell": {"a": 3.615, "c": 7.127}, "sites": [["Bi", "1a", 0, 0, 0], ["Hf", "1b", "1/3", "2/3", 0.3225], ["Se", "1c", "2/3", "1/3", 0.5423]], "relaxed_in": "r²SCAN+rVV10", "starting_structure": "a calculated one from the Alexandria database"}, "values": {"sites": {"Bi": {"Vzz_1e21_V_per_m2": -76.6, "asymmetry": 0.0, "Vzz_axis": "along c", "isotope": "209Bi", "quadrupole_coupling_size_MHz": 781, "highest_NQR_line_MHz": 130}, "Hf": {"Vzz_1e21_V_per_m2": -7.93, "asymmetry": 0.0, "isotope": "177Hf", "quadrupole_coupling_size_MHz": 646, "highest_NQR_line_MHz": 138}, "Se": {"Vzz_1e21_V_per_m2": 3.13, "asymmetry": 0.0}}}, "ground_state": {"method": "r²SCAN+rVV10", "program": "dft", "energy_above_hull_meV_per_atom": 97, "magnetic_order": "none"}, "notes_on_the_results": {"notes": ["By Löwdin's projections, Bi's p orbital along the axis of Vzz holds 1.32 electrons, and the two across it 0.96 each on average. These counts move charge from anions to cations, so they compare only between sites with like neighbours, and to about 0.03 electron. In our tests such counts followed large changes of a gradient, but not always those of about 10%.", "At Hf and Se, a coarser mesh of k-points may change the gradient by up to a quarter, or by 0.04 × 10²¹ V/m² where it is small."]}, "run_times": {"this_property": ["r²SCAN+rVV10 single point with electric field gradients, 2 runs (3 atoms, 800 eV cutoff): 50 s (6,084 k-points) and 1.8 min (15,376 k-points) on 16 vCPUs (Intel Xeon).", "r²SCAN+rVV10 single point (3 atoms, 3,087 k-points): 34 s on 4 vCPUs (AMD EPYC).", "Together these used 44 vCPU-minutes."]}}